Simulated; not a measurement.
{"formula": "MgHfWO6", "space_group": "P4_2nm", "property": "electric field gradients and quadrupole couplings", "method": {"name": "r²SCAN", "program": "dft", "known_error": "In our tests on 74 crystals, 83 quadrupole couplings of various elements lay typically 10% from the measured ones, and within 25% four times in five, though small ones can be far off."}, "notes": ["The gradients are for atoms at rest. Vzz is the tensor's principal value of largest size. A coupling is the size of eQVzz/h, for the isotope's tabulated quadrupole moment Q (Stone, IAEA, INDC(NDS)-0833, 2021). A site's number counts its element's sites in the structure's order.", "Spin–orbit coupling is left out, which can move the gradients at and beside Hf and W. In our tests it moved some heavy elements' by next to nothing, and Bi's in Bi₂Se₃ by over half.", "We haven't compared a gradient at W with measurement, so the known error doesn't cover it.", "The remaining notes are on the crystal's structure and ground state.", "The gap in r²SCAN is typically 20 to 30% too narrow, by our tests."], "structure": {"cell": {"a": 4.739, "c": 9.233}, "sites": [["Mg", "2a", 0, 0, 0], ["Hf", "2a", 0, 0, 0.3316], ["W", "2a", 0, 0, 0.6671], ["O", "4c", 0.1904, 0.1904, 0.5132], ["O", "4c", 0.1922, 0.1922, 0.8213], ["O", "4c", 0.2121, 0.2121, 0.17]], "relaxed_in": "r²SCAN", "starting_structure": "a calculated one from the Alexandria database"}, "values": {"sites": {"Mg": {"Vzz_1e21_V_per_m2": 0.4, "asymmetry": 0.64, "Vzz_axis": "at right angles to c", "isotope": "25Mg", "quadrupole_coupling_size_MHz": 1.92, "highest_NQR_line_MHz": 0.54}, "Hf": {"Vzz_1e21_V_per_m2": 11.8, "asymmetry": 0.09, "isotope": "177Hf", "quadrupole_coupling_size_MHz": 961, "highest_NQR_line_MHz": 206}, "W": {"Vzz_1e21_V_per_m2": -10.1, "asymmetry": 0.58}, "O1": {"Vzz_1e21_V_per_m2": -1.7, "asymmetry": 0.38, "isotope": "17O", "quadrupole_coupling_size_MHz": 1.05, "highest_NQR_line_MHz": 0.308}, "O2": {"Vzz_1e21_V_per_m2": -1.95, "asymmetry": 0.56, "isotope": "17O", "quadrupole_coupling_size_MHz": 1.21, "highest_NQR_line_MHz": 0.344}, "O3": {"Vzz_1e21_V_per_m2": 2.91, "asymmetry": 0.71, "isotope": "17O", "quadrupole_coupling_size_MHz": 1.8, "highest_NQR_line_MHz": 0.5}}}, "ground_state": {"method": "r²SCAN", "program": "dft", "energy_above_hull_meV_per_atom": 66, "magnetic_order": "none"}, "run_times": {"this_property": ["r²SCAN single point with electric field gradients (18 atoms, 192 k-points): 25 s on 4 vCPUs (AMD EPYC)."]}}